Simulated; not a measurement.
{"formula": "Ag2Ga2Te3S", "space_group": "C2", "property": "relaxed structure and formation energy", "method": {"name": "r²SCAN+rVV10", "program": "dft", "known_error": "On compounds with a large volume per atom in our tests, it missed measured formation enthalpies by 0.06 eV per atom and volumes by 1.7% on average. Its competing phases and elements may have used any of our builds. Put on one zero, their energies agreed within 0.13 meV per atom in nine of ten, but about one magnetic run in fifty ended in another state."}, "notes": ["A learned potential took the relaxation's first steps, and DFT finished it. No distortion of lower symmetry was looked for, except any that an order of spins or orbitals brings, so the crystal may be unstable against one.", "The values with spin–orbit coupling rest on a further run, with no atom moved. All the others leave it out.", "The hull is built from a list of measured and predicted phases of these elements, in the same method. Most of those were relaxed by a learned potential and then loosely by DFT, which in a few left the potential's cell as it was.", "In our tests the cohesive energies of 22 transition metals missed by 0.4 eV per atom on average, and a compound carries its elements' errors in proportion.", "A label such as Te1 counts that element's sites, in the structure's order.", "The formation energy is relative to fcc Ag, α-Ga, trigonal Te and orthorhombic S₈.", "Our list of phases has no other structure of this formula, so none was compared.", "r²SCAN+rVV10 puts Cu's and Ag's filled d levels too high, so such a compound's gap is typically 0.6 to 1.1 eV too narrow, and can close.", "With spin–orbit coupling a gap in r²SCAN+rVV10 is usually too narrow, so it needn't be nearer the real one than the gap without."], "structure": {"cell": {"a": 12.958, "b": 6.262, "c": 6.096, "beta": 116.7}, "sites": [["Ag", "4c", 0.1103, 0, 0.8224], ["Ga", "4c", 0.1204, 0.469, 0.3841], ["Te", "2a", 0, 0.7094, 0], ["Te", "4c", 0.2462, 0.2209, 0.2574], ["S", "2b", 0, 0.276, 0.5]], "relaxed_in": "r²SCAN+rVV10", "before_relaxation": {"source": "a calculated one, made by putting other elements into a structure from the Materials Project or the Crystallography Open Database and relaxing it with the learned potential PET-OMat", "space_group": "C2", "cell": {"a": 13.141, "b": 6.335, "c": 6.227, "beta": 116.43}, "sites": [["Ag", "4c", 0.1143, 0, 0.8388], ["Ga", "4c", 0.119, 0.4618, 0.3843], ["Te", "2a", 0, 0.7025, 0], ["Te", "4c", 0.2497, 0.2199, 0.2622], ["S", "2b", 0, 0.2612, 0.5]]}}, "values": {"formation_energy_eV_per_atom": -0.362, "energy_above_hull_meV_per_atom": 20, "cohesive_energy_eV_per_atom": 3.24, "band_gap_eV": 0.94, "gap_is_direct": true, "least_direct_gap_eV": 0.94, "density_g_per_cm3": 5.79, "volume_Å3_per_atom": 27.61, "magnetic_order": "none", "formation_energy_with_spin_orbit_eV_per_atom": -0.355, "band_gap_with_spin_orbit_eV": 0.83, "least_direct_gap_with_spin_orbit_eV": 0.83, "dimensions_of_bonding": 3, "is_polar": true, "nearest_neighbours_Å": {"Ga–S": 2.32, "Ag–S": 2.52, "Ga–Te": 2.61}, "neighbours": {"Ag": "1 S at 2.52 Å and 3 Te (1 at 2.75, 1 at 2.80 and 1 at 2.81 Å) [AgSTe₃ tetrahedron, angles 99 to 122°]", "Ga": "1 S at 2.32 Å and 3 Te (1 at 2.61, 1 at 2.62 and 1 at 2.63 Å) [GaSTe₃ tetrahedron]", "Te1": "2 Ga at 2.63 Å and 2 Ag at 2.81 Å", "Te2": "2 Ga at 2.61 and 2.62 Å and 2 Ag at 2.75 and 2.80 Å", "S": "2 Ga at 2.32 Å and 2 Ag at 2.52 Å"}, "shortest_distances_of_other_pairs_Å": {"Ag–Ag": 3.68, "Ga–Ga": 3.96, "Ag–Ga": 3.97}, "lowest_mixture_of_other_formulas": [{"formula": "AgGaTe2", "space_group": "I-42d", "share_of_atoms": 0.75, "formation_energy_eV_per_atom": -0.301, "structure_is_from": "the Materials Project"}, {"formula": "AgGaS2", "space_group": "I-42d", "share_of_atoms": 0.25, "formation_energy_eV_per_atom": -0.622, "structure_is_from": "the Materials Project"}], "energy_above_that_mixture_meV_per_atom": 20}, "notes_on_the_results": {"notes": ["Through its 3 Te and 1 S, Ag shares corners with 4 Ag (Ag–S/Te–Ag 94 to 110°) and 8 Ga. Through its 3 Te and 1 S, Ga shares corners with 8 Ag and 4 Ga (Ga–S/Te–Ga 110 to 117°).", "No moments survive from a start with parallel spins.", "The band gap is direct, at Γ."]}, "run_times": {"relaxation_and_ground_state": ["The learned potential PET-MAD, first guess at the structure, which DFT may not use (8 atoms): 14 s on 4 vCPUs (AMD EPYC).", "r²SCAN+rVV10 single point, 4 runs (8 atoms): from 10 s (60 k-points) to 19 s (180 k-points) on 4 vCPUs (AMD EPYC), summing to 65 s.", "r²SCAN+rVV10 relaxation (8 atoms, 96 k-points, 7 steps): 15 s on 16 vCPUs (AMD EPYC).", "r²SCAN+rVV10 single point with band energies (8 atoms, 120 k-points, bands at 157 k-points): 13 s on 16 vCPUs (AMD EPYC).", "r²SCAN+rVV10 single point with band energies (8 atoms, 120 k-points, bands at 5 k-points): 14 s on 4 vCPUs (AMD EPYC).", "r²SCAN+rVV10+SOC single point with band energies, 2 runs (8 atoms, 60 k-points): 15 s (bands at 11 k-points) and 21 s (with a search for the band edges over many further k-points) on 16 vCPUs (AMD EPYC).", "Together these used 23 vCPU-minutes."]}}